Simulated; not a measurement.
{"formula": "MgTi5Rh6", "space_group": "Immm", "property": "electric field gradients and quadrupole couplings", "method": {"name": "r²SCAN", "program": "dft", "known_error": "In our tests on 74 crystals, 83 quadrupole couplings of various elements lay typically 10% from the measured ones, and within 25% four times in five, though small ones can be far off."}, "notes": ["The gradients are for atoms at rest. Vzz is the tensor's principal value of largest size. A coupling is the size of eQVzz/h, for the isotope's tabulated quadrupole moment Q (Stone, IAEA, INDC(NDS)-0833, 2021). A site's number counts its element's sites in the structure's order."], "caution": "Some of these results are doubtful; see the notes after them.", "values": {"sites": {"Mg": {"Vzz_1e21_V_per_m2": -0.29, "asymmetry": 0.14, "isotope": "25Mg", "quadrupole_coupling_size_MHz": 1.42, "highest_NQR_line_MHz": 0.423}, "Ti1": {"Vzz_1e21_V_per_m2": -2.11, "asymmetry": 0.93, "Vzz_axis": "along a", "isotope": "49Ti", "quadrupole_coupling_size_MHz": 12.6, "highest_NQR_line_MHz": 2.45}, "Ti2": {"Vzz_1e21_V_per_m2": -0.16, "asymmetry": 0.18, "Vzz_axis": "along c", "isotope": "49Ti", "quadrupole_coupling_size_MHz": 0.969, "highest_NQR_line_MHz": 0.207}, "Ti3": {"Vzz_1e21_V_per_m2": 0.74, "asymmetry": 0.57, "Vzz_axis": "along a", "isotope": "49Ti", "quadrupole_coupling_size_MHz": 4.44, "highest_NQR_line_MHz": 0.92}, "Rh1": {"Vzz_1e21_V_per_m2": 3.37, "asymmetry": 0.72}, "Rh2": {"Vzz_1e21_V_per_m2": -1.35, "asymmetry": 0.86}}}, "structure": {"cell": {"a": 4.417, "b": 6.024, "c": 13.289}, "sites": [["Mg", "2a", 0, 0, 0], ["Ti", "2d", 0.5, 0, 0.5], ["Ti", "4i", 0, 0, 0.3357], ["Ti", "4j", 0.5, 0, 0.1643], ["Rh", "4h", 0, 0.2433, 0.5], ["Rh", "8l", 0, 0.2528, 0.1715]], "relaxed_in": "r²SCAN", "starting_structure": "a calculated one from the Alexandria database"}, "ground_state": {"method": "r²SCAN", "program": "dft", "energy_above_hull_meV_per_atom": 28, "magnetic_order": "none"}, "notes_on_the_results": {"notes": ["At Mg, Rh1 and Rh2, a coarser mesh of k-points may change the gradient by up to a quarter, or by 0.04 × 10²¹ V/m² where it is small.", "Where the asymmetry is near 1, Vzz's sign and axis say little."]}, "run_times": {"this_property": ["r²SCAN single point with electric field gradients (12 atoms, 1,125 k-points): 23 s on 16 vCPUs (Intel Xeon).", "r²SCAN single point with electric field gradients (12 atoms, 480 k-points): 37 s on 4 vCPUs (AMD EPYC).", "Together these used 8.6 vCPU-minutes."]}}